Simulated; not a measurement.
{"formula": "Ni10GaB3", "space_group": "Fm-3m", "property": "orbital make-up of the electronic states", "method": {"name": "r²SCAN, with Löwdin's projections of the states", "program": "our DFT code", "known_error": "In our tests on 61 crystals, our DFT code and VASP agreed within 0.05 eV on a centre and 1 point on a share nine times in ten, but another choice of orbitals often changes a share by 10 to 60% of itself, and typically moves a centre by 0.1 eV, or by 0.3 for an early metal's d and 0.7 for a metal's p."}, "notes": ["Our DFT code projects the states on free atoms' orbitals, made orthogonal by Löwdin's method, and our own script averages over energy, so counts and shares are approximate.", "A shell's centre is the mean energy of the middle 80% of its filled states, over all its element's atoms, and its marks are the means around their 10% and 90% points. Its count includes its share of the bonds, so a formally empty shell has one too.", "Energies are from the Fermi level, and states are counted down to −12 eV, or −17 for Ga 4s, Ga 4p and B 2p. A shell may have gaps between its marks, so its centre is a mean and needn't be a level. Weight in a distant band can pull a mark far out, and the centre too.", "Densities of states are of both spins, and are converged to about 5%, except beside narrow peaks and in dips. Those at the Fermi level are averaged over about 0.1 eV, so beside a steep edge they take in its tail.", "The rest of the states lies in shells that aren't named, such as most elements' outer s, or in no orbital, as between the atoms. Most metals' empty p shells aren't projected on, so their neighbours' counts and shares take in part of that weight."], "structure": {"cell": {"a": 10.332}, "sites": [["Ni", "32f", 0.3822, 0.3822, 0.3822], ["Ni", "48h", 0, 0.1669, 0.1669], ["Ga", "8c", 0.25, 0.25, 0.25], ["B", "24e", 0.273, 0, 0]], "relaxed_in": "r²SCAN", "starting_structure": "a calculated one from the Alexandria database"}, "values": {"filled_shells": {"Ni 3d": {"electrons_per_atom": 8.8, "centre_eV": -2.02, "lower_mark_eV": -4.2, "upper_mark_eV": -0.4}, "Ga 4s": {"electrons_per_atom": 1.3, "centre_eV": -7.36, "lower_mark_eV": -8.9, "upper_mark_eV": -3.4}, "Ga 4p": {"electrons_per_atom": 2.6, "centre_eV": -3.92, "lower_mark_eV": -7.1, "upper_mark_eV": -1.2}, "B 2p": {"electrons_per_atom": 2.8, "centre_eV": -4.61, "lower_mark_eV": -6.6, "upper_mark_eV": -2.2}}, "states_at_the_fermi_level_per_eV_per_atom": 0.52, "mean_states_per_eV_per_atom_in_ranges_from_the_fermi_level": {"−1.5 to 0 eV": 1.73, "−0.3 to 0 eV": 1.72, "0 to 0.3 eV": 0.31, "0 to 1.5 eV": 0.37}, "shares_at_the_fermi_level_percent": {"Ni 3d": 84, "B 2p": 5, "Ga 4p": 3, "the rest": 7}, "states_at_the_fermi_level_per_eV_per_atom_of_its_element": {"Ni 3d": 0.62, "Ga 4s": 0.035, "Ga 4p": 0.23, "B 2p": 0.13}}, "ground_state": {"method": "r²SCAN", "program": "our DFT code", "energy_above_hull_meV_per_atom": 30, "magnetic_order": "none"}, "notes_on_the_results": {"notes": ["Within 1.5 eV of the Fermi level the density of states, per eV and atom and averaged over about 0.1 eV, is highest (2.39) at −0.25 eV. Within 1.5 eV of the Fermi level it is lowest (0.27) at the upper end of that range."]}, "run_times": {"this_property": ["Our DFT code, r²SCAN single point with density of states (28 atoms, 6×6×6 k-mesh, 11×11×11 k-mesh for the density of states): 22 s on 16 vCPUs (AMD EPYC)."]}}